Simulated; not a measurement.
{"formula": "Yb3SiO", "space_group": "Pnma", "property": "relaxed structure and formation energy", "method": {"name": "r²SCAN", "program": "dft", "known_error": "On compounds other than oxides and halides in our tests, it missed measured formation enthalpies by 0.06 eV per atom and volumes by 1.6% on average. Its competing phases and elements may have used any of our builds. Put on one zero, their energies agreed within 0.13 meV per atom in nine of ten, but about one magnetic run in fifty ended in another state."}, "notes": ["The hull is built from a list of measured and predicted phases of these elements, in the same method. Most of those were relaxed by a learned potential and then loosely by DFT, which in a few left the potential's cell as it was.", "A label such as Yb1 counts that element's sites, in the structure's order.", "The formation energy is relative to fcc Yb, diamond Si and O₂ molecules.", "r²SCAN binds trivalent Yb too weakly, by about 0.6 eV for each Yb atom beyond its usual error, and divalent YbCl₂ by 0.4, in our tests against measurement."], "caution": "Some of these results are doubtful; see the notes after them.", "structure": {"cell": {"a": 6.568, "b": 9.365, "c": 6.519}, "sites": [["Yb", "4c", 0.0062, 0.25, 0.048], ["Yb", "8d", 0.2094, 0.0245, 0.7091], ["Si", "4c", 0.4718, 0.25, 0.9923], ["O", "4a", 0, 0, 0]], "relaxed_in": "r²SCAN", "before_relaxation": {"source": "a calculated one from the Materials Project", "space_group": "Pnma", "cell": {"a": 6.574, "b": 9.305, "c": 6.59}, "sites": [["Yb", "4c", 0.0011, 0.25, 0.0314], ["Yb", "8d", 0.2347, 0.016, 0.7347], ["Si", "4c", 0.4938, 0.25, 0.999], ["O", "4a", 0, 0, 0]]}}, "values": {"formation_energy_eV_per_atom": -1.638, "energy_above_hull_meV_per_atom": 0, "cohesive_energy_eV_per_atom": 4.35, "band_gap_eV": 0.0, "states_at_fermi_level_per_eV_per_atom": 0.35, "unenhanced_sommerfeld_coefficient_mJ_per_K2_per_mol_of_atoms": 0.82, "density_g_per_cm3": 9.33, "volume_Å3_per_atom": 20.05, "magnetic_order": "none", "formation_energy_with_spin_orbit_eV_per_atom": -1.63, "band_gap_with_spin_orbit_eV": 0.0, "states_at_fermi_level_with_spin_orbit_per_eV_per_atom": null, "dimensions_of_bonding": 3, "is_polar": false, "nearest_neighbours_Å": {"Yb–O": 2.35, "Yb–Si": 2.94}, "neighbours": {"Yb1": "2 O at 2.36 Å (165° apart), 4 Si (1 at 3.00, 1 at 3.08 and 2 at 3.53 Å) and 8 Yb (6 at 3.33 and 2 at 3.35 Å)", "Yb2": "2 O at 2.35 and 2.36 Å (158° apart), 3 Si (1 at 2.94, 1 at 3.17 and 1 at 3.29 Å) and 8 Yb (7 at 3.33 and 1 at 3.35 Å) [1 more Si at 3.84 Å]", "Si": "10 Yb at 2.94 to 3.53 Å [2 more Yb at 3.84 Å]", "O": "6 Yb (2 at 2.35 and 4 at 2.36 Å) [OYb₆ octahedron]"}, "lowest_mixture_of_other_formulas": [{"formula": "Yb5Si3", "space_group": "I4/mcm", "share_of_atoms": 0.533, "formation_energy_eV_per_atom": -0.662, "structure_is_by_analogy": true}, {"formula": "YbO", "space_group": "Fm-3m", "share_of_atoms": 0.4, "formation_energy_eV_per_atom": -3.176, "structure_is_from": "the Materials Project"}, {"formula": "Yb", "space_group": "Im-3m", "share_of_atoms": 0.067, "formation_energy_eV_per_atom": -0.024, "lies_below_the_elements_reference": true, "structure_is_from": "the Materials Project"}], "energy_above_that_mixture_meV_per_atom": -13}, "measured": ["Measured: volume 21.21 Å³/atom (diffraction)."], "notes_on_the_results": {"notes": ["DFT reaches this structure both by itself and after a learned potential has taken the relaxation's first steps. No distortion of lower symmetry was looked for, except any that an order of spins or orbitals brings, so the crystal may be unstable against one.", "The values with spin–orbit coupling rest on a further run, with no atom moved. All the others leave it out. The states vary steeply with energy near the Fermi level, so their average can be far from the density at that level itself.", "The states at the Fermi level are averaged over about 0.1 eV. Its bands overlap so little that this average may be what gives it most of them, so they and the Sommerfeld coefficient are only rough.", "Another structure of this formula, one built by analogy with a form of Ca₃SiO, in space group Imma, lies 8 meV per atom above the crystal.", "The relaxed crystal is itself among the listed phases, one from the Materials Project, and the Materials Project or the COD lists a sample in its space group.", "No lower state came from starting with parallel spins.", "It has no gap, as the valence and conduction bands overlap, by at least 0.18 eV. r²SCAN puts ytterbium's filled 4f states too high, which often closes a gap. In that functional the crystal's electrons nearly fill whole bands, so the real one may well be a semiconductor."]}, "run_times": {"relaxation_and_ground_state": ["r²SCAN single point, 3 runs (20 atoms): from 27 s (90 k-points, light settings) to 53 s (24 k-points, spin-polarised) on 4 vCPUs (AMD EPYC), summing to 2.0 min.", "r²SCAN single point, 3 runs (20 atoms): from 19 s to 22 s (both of those: 90 k-points, spin-polarised, light settings) on 16 vCPUs (AMD EPYC), summing to 62 s.", "r²SCAN relaxation, 3 runs (20 atoms): from 15 s (96 k-points, 2 steps) to 32 s (90 k-points, 7 steps) on 16 vCPUs (AMD EPYC), summing to 63 s.", "r²SCAN single point with band energies (20 atoms, 120 k-points, bands at 126 k-points): 34 s on 16 vCPUs (AMD EPYC).", "r²SCAN single point with density of states (20 atoms, 75 k-points, 600-point k-mesh for the density of states): 29 s on 16 vCPUs (AMD EPYC).", "r²SCAN+SOC single point with density of states (20 atoms, 75 k-points, 600-point k-mesh for the density of states): 2.5 min on 16 vCPUs (AMD EPYC).", "Together these used 98 vCPU-minutes."]}}